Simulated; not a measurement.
{"formula": "VPd14Ag", "space_group": "P4/mmm", "property": "magnetocrystalline anisotropy and orbital moments", "method": {"name": "r²SCAN with spin–orbit coupling, in the projected form, by second variation, summed by tetrahedra", "program": "dft", "known_error": "On 20 ferromagnetic metals in our tests, given their measured structures and orders, it had the measured easy direction for 16 and the anisotropy constant within a factor of two for 10, but another order can reverse its sign. r²SCAN has no unique form for spins that can tilt. On 60 random magnets with small cells, in the DFT code but with smearing, older PAW data and coarser k-meshes, the spin–orbit part in its multicollinear form, which we trust less, differed from the projected form's by a median of 21%, and had the other sign for 6. In the projected form, second variation came within 10% of self-consistent runs for 56 of the 58 of those that had both."}, "notes": ["The anisotropy is for 0 K, and includes the dipolar energy. We haven't tested the orbital moments against measurements.", "An element's sites are numbered as they come in the structure.", "The remaining notes are on the crystal's structure and ground state.", "r²SCAN can give a metal moments that are too large, or that the real one lacks, and can choose the wrong order."], "structure": {"cell": {"a": 5.547, "c": 7.774}, "sites": [["V", "1a", 0, 0, 0], ["Pd", "1b", 0, 0, 0.5], ["Pd", "1d", 0.5, 0.5, 0.5], ["Pd", "2e", 0, 0.5, 0.5], ["Pd", "2f", 0, 0.5, 0], ["Pd", "8r", 0.2453, 0.2453, 0.2463], ["Ag", "1c", 0.5, 0.5, 0]], "relaxed_in": "r²SCAN", "starting_structure": "a calculated one from the Alexandria database"}, "values": {"anisotropy_constant_MJ_per_m3": 0.29, "anisotropy_energy_meV_per_magnetic_atom": 0.43, "easy_axis": "c", "direction_is_clear_of_the_k_point_error": true, "orbital_moments_μB": {"spins along c": {"V": 0.0, "Pd1": 0.017, "Pd2": 0.019, "Pd3": 0.025, "Pd4": 0.023, "Pd5": 0.028}, "spins along a": {"V": 0.022, "Pd1": 0.01, "Pd2": 0.019, "Pd3": 0.03, "Pd4": 0.023, "Pd5": 0.025}}}, "ground_state": {"method": "r²SCAN", "program": "dft", "energy_above_hull_meV_per_atom": 20, "magnetic_order": "ferrimagnetic"}, "notes_on_the_results": {"notes": ["Spin–orbit coupling is added to the collinear state by second variation. In r²SCAN the spin moments within atomic spheres are V −1.63, Pd1 0.09, Pd2 0.15, Pd3 0.22, Pd4 0.17, Pd5 0.19 μB.", "The easy axis is c. Spins at right angles to it, along a, cost 0.43 meV per magnetic atom more, so K = 0.287 MJ/m³, to within about 0.068 from the k-points and how they are summed.", "In meV per magnetic atom, the energy along a less that along c is made of +0.46 from spin–orbit coupling in second variation with smearing, −0.03 from removing the smearing and +0.00 from the dipolar fields between the atoms (without a sample's shape). Half the change in each element's spin–orbit energy is V +0.06, Pd +0.39, Ag +0.00. That splits what two elements cause together equally between them, and would add up to the first part if second order were exact.", "Orbital moments are means over a site's atoms, projected on orthogonalised (Löwdin) atomic orbitals, in second variation, and positive where parallel to the atom's spin.", "The dipolar part is summed over the spin density of the run without spin–orbit coupling. It leaves out each atom's field on itself, taking an atom to be all the points that lie nearest to it.", "In its projected form, r²SCAN sees the spin density only along the direction that is being tested, so a tilt of the spins away from that direction has no exchange field.", "The finest k-mesh has 1,960 points. The directions' energies are summed on it by tetrahedra, which have no smearing but converge more slowly with the k-mesh. The density, the spin and orbital moments and the elements' shares have a Gaussian smearing of 0.1 eV. The PAW data and the cutoff, of 462 eV, are the defaults of the DFT code."]}, "run_times": {"this_property": ["r²SCAN single point (16 atoms, 245 k-points, spin-polarised): 29 s on 8 vCPUs (Intel Xeon).", "NumPy and SciPy, dipolar sum over the spin density: 9 s on 8 vCPUs (Intel Xeon).", "r²SCAN single point with force-theorem magnetic anisotropy, continued from the converged state (16 atoms, 245 k-points, 1,960-point k-mesh for the non-self-consistent bands, spin-polarised): 3.9 min on 8 vCPUs (Intel Xeon).", "Together these used 37 vCPU-minutes."]}}